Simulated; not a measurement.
{"formula": "V6Mo5As", "space_group": "Immm", "property": "electric field gradients and quadrupole couplings", "method": {"name": "r²SCAN", "program": "dft", "known_error": "In our tests on 74 crystals, 83 quadrupole couplings of various elements lay typically 10% from the measured ones, and within 25% four times in five, though small ones can be far off."}, "notes": ["The gradients are for atoms at rest. Vzz is the tensor's principal value of largest size. A coupling is the size of eQVzz/h, for the isotope's tabulated quadrupole moment Q (Stone, IAEA, INDC(NDS)-0833, 2021). A site's number counts its element's sites in the structure's order."], "caution": "Some of these results are doubtful; see the notes after them.", "values": {"sites": {"V1": {"Vzz_1e21_V_per_m2": -3.29, "asymmetry": 0.93, "isotope": "51V", "quadrupole_coupling_size_MHz": 4.14, "highest_NQR_line_MHz": 0.804}, "V2": {"Vzz_1e21_V_per_m2": 3.68, "asymmetry": 0.02, "isotope": "51V", "quadrupole_coupling_size_MHz": 4.63, "highest_NQR_line_MHz": 0.992}, "Mo1": {"Vzz_1e21_V_per_m2": 17.4, "asymmetry": 0.16, "isotope": "95Mo", "quadrupole_coupling_size_MHz": 9.25, "highest_NQR_line_MHz": 2.76}, "Mo2": {"Vzz_1e21_V_per_m2": 0.83, "asymmetry": 0.77, "isotope": "95Mo", "quadrupole_coupling_size_MHz": 0.443, "highest_NQR_line_MHz": 0.122}, "Mo3": {"Vzz_1e21_V_per_m2": -7.43, "asymmetry": 0.1, "isotope": "95Mo", "quadrupole_coupling_size_MHz": 3.95, "highest_NQR_line_MHz": 1.18}, "As": {"Vzz_1e21_V_per_m2": 2.92, "asymmetry": 0.83, "Vzz_axis": "along b", "isotope": "75As", "quadrupole_coupling_size_MHz": 21.9, "highest_NQR_line_MHz": 12.1}}}, "structure": {"cell": {"a": 4.314, "b": 6.122, "c": 12.928}, "sites": [["V", "4g", 0, 0.2403, 0], ["V", "8l", 0, 0.2521, 0.3315], ["Mo", "2b", 0, 0.5, 0.5], ["Mo", "4i", 0, 0, 0.1688], ["Mo", "4j", 0.5, 0, 0.339], ["As", "2c", 0.5, 0.5, 0]], "relaxed_in": "r²SCAN", "starting_structure": "a calculated one from the Alexandria database"}, "ground_state": {"method": "r²SCAN", "program": "dft", "energy_above_hull_meV_per_atom": 90, "magnetic_order": "none"}, "notes_on_the_results": {"notes": ["By Löwdin's projections, As's p orbital along the axis of Vzz holds 1.24 electrons, and the two across it 1.28 each on average. These counts move charge from anions to cations, so they compare only between sites with like neighbours, and to about 0.03 electron. In our tests an imbalance of under 0.2 electron followed the gradient poorly.", "At V1, V2, Mo1, Mo2 and Mo3, a coarser mesh of k-points may change the gradient by up to a quarter, or by 0.04 × 10²¹ V/m² where it is small.", "Where the asymmetry is near 1, Vzz's sign and axis say little."]}, "run_times": {"this_property": ["r²SCAN single point with electric field gradients, 2 runs (12 atoms): 13 s (1,125 k-points) and 19 s (540 k-points) on 16 vCPUs.", "r²SCAN single point (12 atoms, 540 k-points): 20 s on 16 vCPUs (Intel Xeon).", "Together these used 14 vCPU-minutes."]}}